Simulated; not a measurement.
{"formula": "LaAs2P", "space_group": "Pm", "property": "optical response and colour of a metal", "method": {"name": "r²SCAN", "program": "dft", "known_error": "In our tests on 21 metals, its reflectance near 633 nm missed the measured one by 4 percentage points in the median, but by 19 to 28 in copper, TiN and AuAl₂, and in an earlier test by 38 in VN."}, "notes": ["The spectrum is that of independent particles, without local fields or spin–orbit coupling. The free electrons' damping isn't calculated, but taken as 0.1 eV. The transitions between bands are smeared by 0.1 eV, and their lifetimes, which would smooth peaks and dips, are left out.", "A reflectance is a flat surface's at normal incidence, and the colour is that of its mirror reflection in daylight. They and ε are means over polarisations. The film is free-standing and has that mean ε, and the sunlight is AM1.5G. The sphere is far smaller than the wavelength, and a value for a range is a mean over photon energy.", "r²SCAN misplaces the f levels of La, so the transitions from or to them are unreliable."], "caution": "Some of these results are doubtful; see the notes after them.", "values": {"unscreened_plasma_energy_of_free_electrons_eV": null, "polarisation_of_plasmon_and_onset": "none, as they are those of the mean ε", "lowest_plasmon_eV": null, "interband_onset_eV": null, "reflectance_percent": {"450 nm": 42, "550 nm": 43, "633 nm": 42, "650 nm": 41}, "permittivity_at_633_nm": {"ε1": 15, "ε2": 11}, "interband_ε2": {"0.5 eV": 14, "0.75 eV": 15, "1 eV": 14, "1.25 eV": 12, "1.5 eV": 9.5, "2 eV": 11, "3 eV": 14, "5 eV": 11}, "colour_CIELAB": {"L*": 71, "a*": 0, "b*": 0, "C*": 0}, "sunlight_absorbed_by_an_opaque_piece_percent": 57, "daylight_through_a_10_nm_film_percent": 30, "width_of_hyperbolic_range_eV": 0.0, "absorption_of_a_small_sphere_in_water_um2_per_um3": {"400 to 700 nm": 8.4, "700 to 1350 nm": 3.4}, "mean_interband_ε2_from_800_to_2500_nm": 13}, "structure": {"cell": {"a": 4.241, "b": 4.035, "c": 5.927, "beta": 110.02}, "sites": [["La", "1a", 0, 0, 0], ["As", "1a", 0.2852, 0, 0.5716], ["As", "1b", 0.6301, 0.5, 0.5284], ["P", "1b", 0.5515, 0.5, 0.1267]], "relaxed_in": "r²SCAN", "starting_structure": "a calculated one from the Alexandria database"}, "ground_state": {"method": "r²SCAN", "program": "dft", "energy_above_hull_meV_per_atom": 43, "magnetic_order": "none"}, "notes_on_the_results": {"notes": ["In this method it is a semimetal, whose few free carriers depend on how the Fermi level is smeared. Their plasma energy comes out about 0.4 eV (0.5 along b, 0.3 at 4° from a and 0.1 nearly perpendicular to the ab plane), which is too rough to count as a value, and the plasmon gets none either.", "Up to 8 eV, the mean ε₂ of the transitions between bands has local peaks of 17 at 0.8 eV and 18 at 3.8 eV. It is already over 1 at 0.3 eV, the lowest energy that is looked at, so no onset is given.", "At 633 nm, depending on the polarisation, the reflectance runs from 40 to 45%, a contrast of 5 points.", "The absorption of a small sphere of it in water has no strong, clear peak between 0.5 and 5 eV, but rises to 45 μm² per μm³ by 5 eV. The sphere's plasmon needs ε₁ near −3.5 and a small ε₂.", "From 3.87 eV to 4.37 eV, ε₁ is negative for one polarisation and positive for another, and that is the widest of several such stretches. But to count as hyperbolic it has to be larger in size than ε₂ in both, and no such range is 0.05 eV wide. Within that stretch it comes nearest at 4.02 eV, where ε is −2.6 + 15i along b and 2.9 + 17i at 37° from c.", "The remaining notes are on the crystal's structure and ground state.", "The ground state's bands, in r²SCAN, touch or overlap only slightly, and that functional can close a real gap."]}, "run_times": {"this_property": ["r²SCAN single point with independent-particle optics (4 atoms, 336 k-points, 40 empty bands): 25 min on 4 vCPUs (AMD EPYC)."]}}